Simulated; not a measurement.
{"formula": "AlPO4", "space_group": "P6_3mc", "property": "refractive index and optical absorption", "method": {"name": "r²SCAN by independent particles, moved to HSE06's gap, without excitons, local fields, phonons or spin–orbit coupling", "program": "dft", "known_error": "In our tests on 54 crystals with direct gaps over 1.2 eV, it missed the refractive index measured below the gap by 3% on average, while Abbe numbers were about a quarter too high, and absorption near the edge was often only half the measured."}, "notes": ["The onsets share the error of HSE06's gap. In our tests on 19 crystals other than halides to which it gave over 6 eV, HSE06 missed the measured gap, mostly an edge of absorption, by 0.65 eV on average, and was usually too narrow.", "The remaining notes are on the crystal's structure and ground state.", "The gap in r²SCAN is typically 20 to 30% too narrow, by our tests."], "caution": "The crystal's structure or ground state is in some doubt; see the notes after the results.", "values": {"refractive_index_at_long_wavelengths": 1.39, "electronic_permittivity": 1.94, "refractive_index_at_589_nm": 1.4, "birefringence_at_long_wavelengths": 0.0, "birefringence_at_589_nm": 0.0, "abbe_number": 86, "onset_of_direct_absorption_at_1_per_μm_eV": 8.98, "onset_above_band_gap_eV": 1.86, "onset_of_direct_absorption_at_10_per_μm_eV": 9.56, "direct_absorption_at_589_nm_per_μm": 0, "efficiency_of_an_ideal_solar_cell_0.5_μm_thick_by_direct_absorption_percent": 0.0}, "measured": ["Measured on AlPO4 (P3221): electronic permittivity 2.32 (in the basal plane, optical value quoted from Weber's handbook).", "Measured on AlPO4 (cristobalite type): refractive index 1.465 (at 589 nm).", "Measured on AlPO4 (berlinite): refractive index 1.529 (at 589 nm, single tabulated index).", "Measured on AlPO4 (berlinite, hexagonal, P3121): refractive index 1.529 (at 589 nm)."], "structure": {"cell": {"a": 5.299, "c": 8.641}, "sites": [["Al", "2b", "1/3", "2/3", 0], ["P", "2b", "1/3", "2/3", 0.3753], ["O", "2b", "1/3", "2/3", 0.1996], ["O", "6c", 0.4893, 0.5107, 0.4339]], "relaxed_in": "r²SCAN", "starting_structure": "a calculated one from the Materials Project"}, "ground_state": {"method": "r²SCAN", "program": "dft", "energy_above_hull_meV_per_atom": 25, "magnetic_order": "none"}, "notes_on_the_results": {"notes": ["Every transition is moved up by 1.08 eV, which makes the least direct gap 7.13 eV, as in HSE06. That is also its band gap.", "The transition across r²SCAN's least direct gap, at Γ, is forbidden or nearly so: its Kane energy 2|p|²/m is under 0.01 eV. The first transition at that point whose mean Kane energy is 1 eV or more lies 2.16 eV higher.", "Direct absorption that is under 1 per μm, but can still matter in a thick piece, begins at the least direct gap of 7.13 eV.", "The polarisations' onsets lie close together: their spread, from where one reaches 1 per μm to where all do, is 0.03 eV.", "Up to 14 eV, the mean ε₂, smoothed by 0.1 eV, has peaks of 2.2 at 11.8 eV and 2.1 at 13.2 eV.", "The remaining notes are on the crystal's structure and ground state.", "The crystal lies 25 meV per atom above another structure of this formula, a measured one (COD 9010367) in space group P3_121."]}, "run_times": {"this_property": ["HSE06 single point with band energies (12 atoms, 48 k-points, bands at 4 k-points): 15 s on 16 vCPUs (AMD EPYC).", "r²SCAN single point with independent-particle optics (12 atoms, 108 k-points, 78 bands, k·p interpolation between the k-points): 41 s on 4 vCPUs (Intel Xeon).", "r²SCAN single point with independent-particle optics (12 atoms, 108 k-points, 1 k-point for the optics, 29 empty bands): 13 s on 4 vCPUs (Intel Xeon).", "Together these used 7.6 vCPU-minutes."]}}